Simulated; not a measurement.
{"formula": "CuZn2AlSe4", "space_group": "I-42m", "property": "point defect", "of": {"defect": "Cu on Zn's site"}, "method": {"name": "HSE06 supercell at one k-point, with the atoms held where r²SCAN left them after a search in PBEsol, and corrected for its size", "program": "VASP 6.6.1, with our DFT code for the band gap and the permittivities, and pydefect 0.10.1 for the correction", "known_error": "This sort of defect wasn't checked systematically, but donors' levels deeper than 0.1 eV were 0.3 eV from measured ones on average, and anion vacancies' 0.5 eV."}, "notes": ["Where Cu has a partly filled d or f shell, its levels are less sure, since its structures and spins are r²SCAN's, and a hybrid too can misplace such a shell.", "Only the nearest neighbours are listed, so longer bonds may be left out.", "The remaining notes are on the crystal's structure and ground state.", "r²SCAN puts Cu's and Ag's filled d levels too high, so such a compound's gap is typically 0.6 to 1.1 eV too narrow, and can close."], "structure": {"cell": {"a": 5.633, "c": 11.182}, "sites": [["Cu", "2a", 0, 0, 0], ["Zn", "4d", 0, 0.5, 0.25], ["Al", "2b", 0, 0, 0.5], ["Se", "8i", 0.2485, 0.2485, 0.3781]], "relaxed_in": "r²SCAN", "starting_structure": "a calculated one, made by putting other elements into a structure from the Materials Project or the Crystallography Open Database and relaxing it with the learned potential PET-OMat"}, "values": {"host_band_gap_eV": 2.24, "stable_charges": [0, -1], "transition_levels": [{"charges": "0/-1", "above_valence_band_eV": 0.47, "below_conduction_band_eV": 1.77}]}, "ground_state": {"method": "r²SCAN", "program": "our DFT code", "energy_above_hull_meV_per_atom": 0, "magnetic_order": "none"}, "notes_on_the_results": {"notes": ["Charges from +1 to −3 were calculated, in a supercell of 48 atoms whose images lie 10.5 Å apart. There, at one mean-value k-point, away from Γ, VASP relaxed 14 defect structures with PBEsol, and then, with r²SCAN, the best at each charge that the defect held. A relaxation stops, often at its first step in the second functional, once it is predicted to gain under 4 meV more in the first or 8 meV in the second, and that gain is counted. One that runs out of steps may have up to 50 meV left. The size correction (after Kumagai and Oba) uses a static permittivity of 9.3.", "VASP then ran HSE06 on three of the defect's structures and on the perfect cell, with the atoms held. Those are the states that were stable in r²SCAN or might become so, and the hybrid hasn't tested any other charge. The valence-band top is the perfect cell's highest level, moved by r²SCAN's step from its k-point to the true top, and the gap of 2.2 eV is HSE06's by our DFT code.", "As the Fermi level rises through the gap, the defect's charge goes from 0 to −1. (0/−1) lies 0.47 eV above the valence-band top and 1.77 eV below the conduction-band bottom. No positive state was found to be stable in the gap.", "Counting from the valence-band top, the study from r²SCAN's energies, in the same gap, has (0/−1) at 0.86 eV.", "At a charge of −1, it has 4 Se at 2.42 Å, where Zn had 4 Se at 2.45 Å. At a charge of 0, with one unpaired electron, it has 4 Se at 2.42 Å, where Zn had 4 Se at 2.45 Å."]}, "run_times": {"this_property": ["Our DFT code, r²SCAN single point (8 atoms, 75 k-points): 11 s on 4 vCPUs (AMD EPYC).", "Our DFT code, HSE06 single point (8 atoms, 75 k-points): 30 s on 16 vCPUs (AMD EPYC).", "Our DFT code, r²SCAN single point with band energies (8 atoms, 5×5×5 k-mesh, bands at 4 k-points): 12 s on 4 vCPUs (AMD EPYC).", "Our DFT code, r²SCAN DFPT Γ-point phonons, permittivity and Born charges with their ground state (8 atoms, 147 k-points, further k-points of its own for the field's response): 46 s on 16 vCPUs (AMD EPYC).", "pydefect, finite-size charge corrections, 18 runs: 2 to 3 s each on 4 vCPUs (AMD EPYC), summing to 39 s.", "Its runs, timed or not, include those on the perfect crystal, and the semilocal search for the defect's structures."]}}